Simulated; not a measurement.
{"formula": "ZnAlBS4", "space_group": "I-4", "property": "elastic stiffness", "method": {"name": "r²SCAN, from the stresses under strains of about 1% with the atoms relaxed, at 0 K", "program": "dft", "known_error": "In our tests of r²SCAN on semiconductors and insulators without moments, the bulk modulus was typically 6% from the measured one (167 crystals), and the shear modulus 4%, mostly too high (57)."}, "notes": ["The constants are the independent ones, in Voigt's notation, with x along a and y in the plane of a and b.", "The first three moduli are a polycrystal's, as Hill's means of Reuss's and Voigt's bounds, and they give the sound speeds and the Debye temperature. The hydrostatic bulk modulus is a single crystal's, in the limit of zero pressure. The minimum conductivity is Cahill's estimate of what vibrations alone would carry in the same solid fully disordered, at high temperature, and isn't the crystal's.", "An elastically stable crystal can still have unstable vibrations.", "The remaining notes are on the crystal's structure and ground state.", "The gap in r²SCAN is typically 20 to 30% too narrow, by our tests."], "structure": {"cell": {"a": 5.352, "c": 9.155}, "sites": [["Zn", "2a", 0, 0, 0], ["Al", "2b", 0, 0, 0.5], ["B", "2c", 0, 0.5, 0.25], ["S", "8g", 0.213, 0.2765, 0.36]], "relaxed_in": "r²SCAN", "starting_structure": "a calculated one, made by putting other elements into a structure from the Materials Project or the Crystallography Open Database and relaxing it with the learned potential PET-OMat"}, "values": {"bulk_modulus_GPa": 68.6, "shear_modulus_GPa": 36.4, "young_modulus_GPa": 92.7, "poisson_ratio": 0.27, "elastically_stable": true, "elastic_constants_GPa": {"C11": 105, "C12": 36.3, "C13": 60.2, "C33": 98.0, "C44": 55.0, "C66": 40.6, "C16": -0.8}, "density_g_per_cm3": 2.93, "hydrostatic_bulk_modulus_GPa": 68.2, "bulk_modulus_bounds_GPa": [68.2, 68.9], "shear_modulus_bounds_GPa": [32.6, 40.1], "universal_anisotropy_index": 1.2, "bulk_over_shear_modulus": 1.89, "young_moduli_along_x_y_z_GPa": [67.5, 67.5, 46.5], "linear_compressibilities_along_x_y_z_per_TPa": [5.77, 5.77, 3.11], "longitudinal_sound_speed_km_per_s": 6.32, "transverse_sound_speed_km_per_s": 3.52, "mean_sound_speed_km_per_s": 3.92, "debye_temperature_K": 440, "minimum_lattice_thermal_conductivity_W_per_m_K": 1.1}, "ground_state": {"method": "r²SCAN", "program": "dft", "energy_above_hull_meV_per_atom": 28, "magnetic_order": "none"}, "run_times": {"this_property": ["r²SCAN relaxation in a fixed cell for the elastic constants, 5 runs (7 atoms, 128 k-points): from 5 s (2 steps) to 67 s (5 steps) on 4 vCPUs, summing to 2.8 min."]}}